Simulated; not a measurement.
{"formula": "Sc5Mg3", "space_group": "Cmmm", "property": "Bader charges", "method": {"name": "r²SCAN, with Bader's analysis of the density", "program": "our DFT code", "known_error": "In our tests on over 100 crystals, our DFT code's and VASP's mean charges of an element differed by 0.01 e in the median, and by about 0.3 e at most, in perchlorates, where our DFT code's match a calculation with all the electrons."}, "notes": ["Sites are numbered by element in the order of the structure's list, and are given only where an element's atoms differ by 0.05 e or more.", "A Bader charge is not an oxidation state: in a salt it's usually smaller, and in an alloy it also counts how the atoms share the space.", "Our own script averages the atoms' charges, and gives any maximum of the density on a bond between two like atoms of a non-metal or metalloid to those atoms.", "Electrons between the atoms, as in an electride, count as an atom's unless the density has a maximum there."], "caution": "The crystal's structure or ground state is in some doubt; see the notes after the results.", "values": {"mean_charges_e": {"Sc": 0.14, "Mg": -0.23}, "charges_of_unlike_sites_e": {"Sc1": -2.19, "Sc2": 0.7, "Sc3": 0.74, "Mg1": -0.44, "Mg2": -0.12}, "mean_basin_volumes_Å3": {"Sc": 24.6, "Mg": 22.7}}, "structure": {"cell": {"a": 7.628, "b": 10.026, "c": 4.997}, "sites": [["Sc", "2a", 0, 0, 0], ["Sc", "4e", 0.25, 0.25, 0], ["Sc", "4h", 0.2553, 0, 0.5], ["Mg", "2b", 0.5, 0, 0], ["Mg", "4j", 0, 0.2431, 0.5]], "relaxed_in": "r²SCAN", "starting_structure": "a calculated one from the Alexandria database"}, "ground_state": {"method": "r²SCAN", "program": "our DFT code", "energy_above_hull_meV_per_atom": 51, "magnetic_order": "antiferromagnetic"}, "notes_on_the_results": {"notes": ["The remaining notes are on the crystal's structure and ground state.", "Another structure of this formula, one from Alexandria in space group P4/mmm, lies 45 meV per atom below the crystal.", "DFT often gives a metal weak moments that the real one lacks, so this one's may not be real."]}, "run_times": {"this_property": ["Our DFT code, r²SCAN single point with Bader charges (16 atoms, 240 k-points, spin-polarised): 1.7 min on 16 vCPUs (AMD EPYC)."]}}